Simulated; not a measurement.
{"formula": "Au7InGe2", "space_group": "I4/mmm", "property": "Bader charges", "method": {"name": "r²SCAN, with Bader's analysis of the density", "program": "our DFT code", "known_error": "In our tests on over 100 crystals, our DFT code's and VASP's mean charges of an element differed by 0.01 e in the median, and by about 0.3 e at most, in perchlorates, where our DFT code's match a calculation with all the electrons."}, "notes": ["A Bader charge is not an oxidation state: in a salt it's usually smaller, and in an alloy it also counts how the atoms share the space.", "Our own script averages the atoms' charges, and gives any maximum of the density on a bond between two like atoms of a non-metal or metalloid to those atoms.", "Electrons between the atoms, as in an electride, count as an atom's unless the density has a maximum there.", "The values leave out spin–orbit coupling."], "structure": {"cell": {"a": 4.332, "c": 20.247}, "sites": [["Au", "2a", 0, 0, 0], ["Au", "4d", 0, 0.5, 0.25], ["Au", "8g", 0, 0.5, 0.0975], ["In", "2b", 0, 0, 0.5], ["Ge", "4e", 0, 0, 0.1744]], "relaxed_in": "r²SCAN", "starting_structure": "a calculated one from the Alexandria database"}, "values": {"mean_charges_e": {"Au": -0.29, "In": 0.93, "Ge": 0.56}, "mean_basin_volumes_Å3": {"Au": 21.0, "In": 15.6, "Ge": 13.9}}, "ground_state": {"method": "r²SCAN", "program": "our DFT code", "energy_above_hull_meV_per_atom": 86, "magnetic_order": "none"}, "run_times": {"this_property": ["Our DFT code, r²SCAN single point with Bader charges (10 atoms, 512 k-points): 54 s on 4 vCPUs (Intel Xeon)."]}}